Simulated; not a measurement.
{"formula": "CsTlSeO4", "space_group": "I-4", "property": "electric field gradients and quadrupole couplings", "method": {"name": "r²SCAN+rVV10", "program": "dft", "known_error": "In our tests on 74 crystals, 83 quadrupole couplings of various elements lay typically 10% from the measured ones, and within 25% four times in five, though small ones can be far off."}, "notes": ["The gradients are for atoms at rest. Vzz is the tensor's principal value of largest size. A coupling is the size of eQVzz/h, for the isotope's tabulated quadrupole moment Q (Stone, IAEA, INDC(NDS)-0833, 2021).", "Spin–orbit coupling is left out, which can move the gradients at and beside Tl. In our tests it moved some heavy elements' by next to nothing, and Bi's in Bi₂Se₃ by over half.", "We haven't compared a gradient at Tl with measurement, so the known error doesn't cover it.", "The remaining notes are on the crystal's structure and ground state.", "The gap in r²SCAN+rVV10 is typically 20 to 30% too narrow, by our tests.", "With spin–orbit coupling a gap in r²SCAN+rVV10 is usually too narrow, so it needn't be nearer the real one than the gap without."], "values": {"sites": {"Cs": {"Vzz_1e21_V_per_m2": 7.72, "asymmetry": 0.0, "isotope": "133Cs", "quadrupole_coupling_size_MHz": 0.64, "highest_NQR_line_MHz": 0.137}, "Tl": {"Vzz_1e21_V_per_m2": 6.9, "asymmetry": 0.0}, "Se": {"Vzz_1e21_V_per_m2": 0.51, "asymmetry": 0.0}, "O": {"Vzz_1e21_V_per_m2": 16.9, "asymmetry": 0.0, "Vzz_axis": "towards a neighbouring Se", "isotope": "17O", "quadrupole_coupling_size_MHz": 10.5, "highest_NQR_line_MHz": 3.14}}}, "structure": {"cell": {"a": 6.63, "c": 8.646}, "sites": [["Cs", "2a", 0, 0, 0], ["Tl", "2b", 0, 0, 0.5], ["Se", "2c", 0, 0.5, 0.25], ["O", "8g", 0.1232, 0.3353, 0.3578]], "relaxed_in": "r²SCAN+rVV10", "starting_structure": "a calculated one from the Alexandria database"}, "ground_state": {"method": "r²SCAN+rVV10", "program": "dft", "energy_above_hull_meV_per_atom": 107, "magnetic_order": "none"}, "notes_on_the_results": {"notes": ["Among the atoms of O, Vzz lies along 4 different directions.", "By Löwdin's projections, O's p orbital along the axis of Vzz holds 1.36 electrons, and the two across it 1.79 each on average. These counts move charge from anions to cations, so they compare only between sites with like neighbours, and to about 0.03 electron. In our tests such counts followed large changes of a gradient, but not always those of about 10%."]}, "run_times": {"this_property": ["r²SCAN+rVV10 single point with electric field gradients (7 atoms, 192 k-points): 20 s on 4 vCPUs (Intel Xeon).", "r²SCAN+rVV10 single point (7 atoms, 192 k-points): 21 s on 4 vCPUs (Intel Xeon).", "Together these used 2.7 vCPU-minutes."]}}